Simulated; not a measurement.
{"material": "amorphous Al₀.₅B₀.₅O₀.₃₃N₀.₇₈ on 4H-SiC", "family": "amorphous insulators on GaN and silicon carbide", "design": {"channel": "4H-SiC", "host": "B", "guest": "Al", "share": 0.5, "nitrogen": 0.7}, "what": "one periodic stack of amorphous Al₀.₅B₀.₅O₀.₃₃N₀.₇₈ and 4H-SiC(0001), with two interfaces", "formula": "Al32B32C120H24N56O24Si120", "method": "Quenched from the melt with the learned potential PET-MAD, and partly relaxed in r²SCAN with the channel's inner planes held. The barriers use this stack's line-up, HSE06 edges for the channel, and dielectric-dependent PBE0 edges for the vibrating glass. The channel is two mirrored halves, whose backs are capped with hydrogen and face each other across a gap.", "check_against_measurements": {"summary": "Barriers for holes were compared with 18 photoemission values from three groups, mostly of simple oxides on GaN. A change of insulator within one group's values was 0.63 eV off, against 1.03 eV for predicting no change, but among the metal oxides alone it was hardly better than predicting no change. Barriers for electrons failed the same check (1.6 eV off, no better than no change), and oxynitrides, the interface's own dipole and the other properties are unchecked.", "properties": {"barrier for holes": {"bar": "missed, with an error in a change of 0.63 eV, where 0.5 was allowed and predicting no change gives 1.03", "least_change_taken_as_resolved": "0.65 eV"}}, "failed": {"barrier for electrons": "an error in a change of 1.63 eV, against a bar of 0.50 and 1.60 for predicting no change"}}, "known_limit": "Against 12 measured cases on GaN and SiC, ten of this method's conduction edges were within about 0.8 eV, as often high as low. MgO's was about 3 eV too low, and that of an oxide of Al and Ti 1.5 eV too high. So a change in the barrier for electrons between insulators was no better than predicting none.", "caveats": ["By our own rule, a cell is partly crystallised if its cations' strongest Bragg peak is over half a perfect crystal's. Glassy ones have 0.15 to 0.4 of it, and some lie between.", "The hybrid's gaps of these glasses can miss those of real films by about 2 eV either way. Silica's is 9.9 eV against a measured 8.9 (Afanas'ev and Stesmans, 2000), and MgO's barriers on GaN are 2.3 eV for holes and 0.1 for electrons, against a measured 1.2 and 2.8 (Supardan and colleagues, 2019)."], "quench_ps": 13.8, "partly_crystallised": false, "strongest_bragg_peak_of_the_cations": 0.239, "barriers_ev": {"electrons": 1.834, "holes": 0.298}, "r2scan_gap_at_one_k_point_ev": 1.835, "largest_force_left_ev_angstrom": 0.113, "structure_from_learned_potential": {"lattice_angstrom": [[9.228, 5.328, 0.0], [-9.228, 5.328, 0.0], [0.0, 0.0, 45.029]], "sites_fractional": [["Si", 0.0018, 0.5029, 0.6076], ["Si", 0.1697, 0.8378, 0.6077], ["Si", 0.0039, 0.0079, 0.61], ["Si", 0.158, 0.3271, 0.6106], ["Si", 0.3385, 0.6668, 0.6103], ["Si", 0.3376, 0.1719, 0.607], ["Si", 0.5006, 0.4995, 0.6102], ["Si", 0.6738, 0.8395, 0.6105], ["Si", 0.5003, 0.0051, 0.6067], ["Si", 0.6716, 0.3382, 0.6076], ["Si", 0.8345, 0.6729, 0.6089], ["Si", 0.8271, 0.1637, 0.6085], ["C", 0.1708, 0.6699, 0.5957], ["C", 0.3335, 0.0025, 0.5934], ["C", 0.168, 0.1698, 0.5946], ["C", 0.3305, 0.4971, 0.5968], ["C", 0.5035, 0.8367, 0.5958], ["C", 0.5049, 0.3379, 0.5944], ["C", 0.6649, 0.6691, 0.5958], ["C", 0.8374, 0.0034, 0.5945], ["C", 0.6656, 0.1704, 0.5936], ["C", 0.8366, 0.5057, 0.5945], ["C", 0.0031, 0.8396, 0.5955], ["C", 0.9967, 0.3337, 0.5952], ["Si", 0.1676, 0.6673, 0.5529], ["Si", 0.333, 0.0003, 0.552], ["Si", 0.1662, 0.1672, 0.5528], ["Si", 0.3327, 0.4992, 0.5537], ["Si", 0.5009, 0.8336, 0.5532], ["Si", 0.501, 0.3345, 0.5525], ["Si", 0.6658, 0.6671, 0.5534], ["Si", 0.8344, 0.0004, 0.5529], ["Si", 0.6664, 0.1672, 0.5521], ["Si", 0.8337, 0.5009, 0.5525], ["Si", 0.0005, 0.8351, 0.553], ["Si", 0.9995, 0.333, 0.5529], ["C", 0.1667, 0.5, 0.5388], ["C", 0.3333, 0.8333, 0.5388], ["C", 0.1667, 1.0, 0.5388], ["C", 0.3333, 0.3333, 0.5388], ["C", 0.5, 0.6667, 0.5388], ["C", 0.5, 0.1667, 0.5388], ["C", 0.6667, 0.5, 0.5388], ["C", 0.8333, 0.8333, 0.5388], ["C", 0.6667, 1.0, 0.5388], ["C", 0.8333, 0.3333, 0.5388], ["C", 0.0, 0.6667, 0.5388], ["C", 0.0, 0.1667, 0.5388], ["Si", 0.1667, 0.5, 0.4968], ["Si", 0.3333, 0.8333, 0.4968], ["Si", 0.1667, 1.0, 0.4968], ["Si", 0.3333, 0.3333, 0.4968], ["Si", 0.5, 0.6667, 0.4968], ["Si", 0.5, 0.1667, 0.4968], ["Si", 0.6667, 0.5, 0.4968], ["Si", 0.8333, 0.8333, 0.4968], ["Si", 0.6667, 1.0, 0.4968], ["Si", 0.8333, 0.3333, 0.4968], ["Si", 0.0, 0.6667, 0.4968], ["Si", 0.0, 0.1667, 0.4968], ["C", 0.1667, 0.6667, 0.4828], ["C", 0.3333, 0.0, 0.4828], ["C", 0.1667, 0.1667, 0.4828], ["C", 0.3333, 0.5, 0.4828], ["C", 0.5, 0.8333, 0.4828], ["C", 0.5, 0.3333, 0.4828], ["C", 0.6667, 0.6667, 0.4828], ["C", 0.8333, 0.0, 0.4828], ["C", 0.6667, 0.1667, 0.4828], ["C", 0.8333, 0.5, 0.4828], ["C", 0.0, 0.8333, 0.4828], ["C", 0.0, 0.3333, 0.4828], ["Si", 0.1667, 0.6667, 0.4408], ["Si", 0.3333, 0.0, 0.4408], ["Si", 0.1667, 0.1667, 0.4408], ["Si", 0.3333, 0.5, 0.4408], ["Si", 0.5, 0.8333, 0.4408], ["Si", 0.5, 0.3333, 0.4408], ["Si", 0.6667, 0.6667, 0.4408], ["Si", 0.8333, 0.0, 0.4408], ["Si", 0.6667, 0.1667, 0.4408], ["Si", 0.8333, 0.5, 0.4408], ["Si", 0.0, 0.8333, 0.4408], ["Si", 0.0, 0.3333, 0.4408], ["C", 1.0, 0.5, 0.427], ["C", 0.1667, 0.8333, 0.427], ["C", 0.0, 0.0, 0.427], ["C", 0.1667, 0.3333, 0.427], ["C", 0.3333, 0.6667, 0.427], ["C", 0.3333, 0.1667, 0.427], ["C", 0.5, 0.5, 0.427], ["C", 0.6667, 0.8333, 0.427], ["C", 0.5, 1.0, 0.427], ["C", 0.6667, 0.3333, 0.427], ["C", 0.8333, 0.6667, 0.427], ["C", 0.8333, 0.1667, 0.427], ["Si", 1.0, 0.5, 0.3849], ["Si", 0.1667, 0.8333, 0.3849], ["Si", 0.0, 0.0, 0.3849], ["Si", 0.1667, 0.3333, 0.3849], ["Si", 0.3333, 0.6667, 0.3849], ["Si", 0.3333, 0.1667, 0.3849], ["Si", 0.5, 0.5, 0.3849], ["Si", 0.6667, 0.8333, 0.3849], ["Si", 0.5, 1.0, 0.3849], ["Si", 0.6667, 0.3333, 0.3849], ["Si", 0.8333, 0.6667, 0.3849], ["Si", 0.8333, 0.1667, 0.3849], ["C", 0.1667, 0.6667, 0.3709], ["C", 0.3333, 0.0, 0.3709], ["C", 0.1667, 0.1667, 0.3709], ["C", 0.3333, 0.5, 0.3709], ["C", 0.5, 0.8333, 0.3709], ["C", 0.5, 0.3333, 0.3709], ["C", 0.6667, 0.6667, 0.3709], ["C", 0.8333, 0.0, 0.3709], ["C", 0.6667, 0.1667, 0.3709], ["C", 0.8333, 0.5, 0.3709], ["C", 0.0, 0.8333, 0.3709], ["C", 0.0, 0.3333, 0.3709], ["H", 0.1667, 0.6667, 0.3472], ["H", 0.3333, 0.0, 0.3472], ["H", 0.1667, 0.1667, 0.3472], ["H", 0.3333, 0.5, 0.3472], ["H", 0.5, 0.8333, 0.3472], ["H", 0.5, 0.3333, 0.3472], ["H", 0.6667, 0.6667, 0.3472], ["H", 0.8333, 0.0, 0.3472], ["H", 0.6667, 0.1667, 0.3472], ["H", 0.8333, 0.5, 0.3472], ["H", 0.0, 0.8333, 0.3472], ["H", 0.0, 0.3333, 0.3472], ["Si", 0.9983, 0.4995, 0.9988], ["Si", 0.1685, 0.8427, 0.9978], ["Si", 0.9933, 0.0049, 0.9994], ["Si", 0.1645, 0.336, 0.0005], ["Si", 0.3355, 0.6703, 0.9983], ["Si", 0.3397, 0.1761, 0.0005], ["Si", 0.4968, 0.5031, 0.9998], ["Si", 0.6561, 0.837, 0.0016], ["Si", 0.4924, 0.0031, 0.0009], ["Si", 0.6628, 0.3382, 0.0012], ["Si", 0.8249, 0.6666, 0.0014], ["Si", 0.8269, 0.1689, 0.0011], ["C", 0.1652, 0.6703, 0.0111], ["C", 0.3289, 0.0044, 0.0145], ["C", 0.1654, 0.168, 0.0131], ["C", 0.3312, 0.5027, 0.0136], ["C", 0.4928, 0.8364, 0.015], ["C", 0.5005, 0.3402, 0.0157], ["C", 0.662, 0.6705, 0.0146], ["C", 0.8281, 0.0019, 0.0145], ["C", 0.6613, 0.1701, 0.0141], ["C", 0.8334, 0.5033, 0.0132], ["C", 0.9963, 0.8354, 0.0114], ["C", 0.9974, 0.3351, 0.0143], ["Si", 0.1668, 0.6675, 0.0548], ["Si", 0.3325, 0.0005, 0.0561], ["Si", 0.1665, 0.1667, 0.0556], ["Si", 0.3333, 0.5006, 0.0557], ["Si", 0.4984, 0.8335, 0.0563], ["Si", 0.5, 0.3344, 0.0567], ["Si", 0.6655, 0.667, 0.0563], ["Si", 0.8327, 0.0004, 0.0562], ["Si", 0.6655, 0.1672, 0.0561], ["Si", 0.8335, 0.5004, 0.056], ["Si", 0.9998, 0.8339, 0.0554], ["Si", 0.9999, 0.3339, 0.0561], ["C", 0.1667, 0.5, 0.0698], ["C", 0.3333, 0.8333, 0.0698], ["C", 0.1667, 1.0, 0.0698], ["C", 0.3333, 0.3333, 0.0698], ["C", 0.5, 0.6667, 0.0698], ["C", 0.5, 0.1667, 0.0698], ["C", 0.6667, 0.5, 0.0698], ["C", 0.8333, 0.8333, 0.0698], ["C", 0.6667, 1.0, 0.0698], ["C", 0.8333, 0.3333, 0.0698], ["C", 0.0, 0.6667, 0.0698], ["C", 0.0, 0.1667, 0.0698], ["Si", 0.1667, 0.5, 0.1118], ["Si", 0.3333, 0.8333, 0.1118], ["Si", 0.1667, 1.0, 0.1118], ["Si", 0.3333, 0.3333, 0.1118], ["Si", 0.5, 0.6667, 0.1118], ["Si", 0.5, 0.1667, 0.1118], ["Si", 0.6667, 0.5, 0.1118], ["Si", 0.8333, 0.8333, 0.1118], ["Si", 0.6667, 1.0, 0.1118], ["Si", 0.8333, 0.3333, 0.1118], ["Si", 0.0, 0.6667, 0.1118], ["Si", 0.0, 0.1667, 0.1118], ["C", 0.1667, 0.6667, 0.1258], ["C", 0.3333, 0.0, 0.1258], ["C", 0.1667, 0.1667, 0.1258], ["C", 0.3333, 0.5, 0.1258], ["C", 0.5, 0.8333, 0.1258], ["C", 0.5, 0.3333, 0.1258], ["C", 0.6667, 0.6667, 0.1258], ["C", 0.8333, 0.0, 0.1258], ["C", 0.6667, 0.1667, 0.1258], ["C", 0.8333, 0.5, 0.1258], ["C", 0.0, 0.8333, 0.1258], ["C", 0.0, 0.3333, 0.1258], ["Si", 0.1667, 0.6667, 0.1678], ["Si", 0.3333, 0.0, 0.1678], ["Si", 0.1667, 0.1667, 0.1678], ["Si", 0.3333, 0.5, 0.1678], ["Si", 0.5, 0.8333, 0.1678], ["Si", 0.5, 0.3333, 0.1678], ["Si", 0.6667, 0.6667, 0.1678], ["Si", 0.8333, 0.0, 0.1678], ["Si", 0.6667, 0.1667, 0.1678], ["Si", 0.8333, 0.5, 0.1678], ["Si", 0.0, 0.8333, 0.1678], ["Si", 0.0, 0.3333, 0.1678], ["C", 1.0, 0.5, 0.1816], ["C", 0.1667, 0.8333, 0.1816], ["C", 0.0, 0.0, 0.1816], ["C", 0.1667, 0.3333, 0.1816], ["C", 0.3333, 0.6667, 0.1816], ["C", 0.3333, 0.1667, 0.1816], ["C", 0.5, 0.5, 0.1816], ["C", 0.6667, 0.8333, 0.1816], ["C", 0.5, 1.0, 0.1816], ["C", 0.6667, 0.3333, 0.1816], ["C", 0.8333, 0.6667, 0.1816], ["C", 0.8333, 0.1667, 0.1816], ["Si", 1.0, 0.5, 0.2237], ["Si", 0.1667, 0.8333, 0.2237], ["Si", 0.0, 0.0, 0.2237], ["Si", 0.1667, 0.3333, 0.2237], ["Si", 0.3333, 0.6667, 0.2237], ["Si", 0.3333, 0.1667, 0.2237], ["Si", 0.5, 0.5, 0.2237], ["Si", 0.6667, 0.8333, 0.2237], ["Si", 0.5, 1.0, 0.2237], ["Si", 0.6667, 0.3333, 0.2237], ["Si", 0.8333, 0.6667, 0.2237], ["Si", 0.8333, 0.1667, 0.2237], ["C", 0.1667, 0.6667, 0.2377], ["C", 0.3333, 0.0, 0.2377], ["C", 0.1667, 0.1667, 0.2377], ["C", 0.3333, 0.5, 0.2377], ["C", 0.5, 0.8333, 0.2377], ["C", 0.5, 0.3333, 0.2377], ["C", 0.6667, 0.6667, 0.2377], ["C", 0.8333, 0.0, 0.2377], ["C", 0.6667, 0.1667, 0.2377], ["C", 0.8333, 0.5, 0.2377], ["C", 0.0, 0.8333, 0.2377], ["C", 0.0, 0.3333, 0.2377], ["H", 0.1667, 0.6667, 0.2614], ["H", 0.3333, 0.0, 0.2614], ["H", 0.1667, 0.1667, 0.2614], ["H", 0.3333, 0.5, 0.2614], ["H", 0.5, 0.8333, 0.2614], ["H", 0.5, 0.3333, 0.2614], ["H", 0.6667, 0.6667, 0.2614], ["H", 0.8333, 0.0, 0.2614], ["H", 0.6667, 0.1667, 0.2614], ["H", 0.8333, 0.5, 0.2614], ["H", 0.0, 0.8333, 0.2614], ["H", 0.0, 0.3333, 0.2614], ["N", 0.2371, 0.3685, 0.8591], ["O", 0.8784, 0.5474, 0.6971], ["B", 0.8251, 0.0139, 0.8025], ["N", 0.5663, 0.2041, 0.6989], ["O", 0.6262, 0.1195, 0.7644], ["O", 0.6601, 0.0122, 0.6864], ["Al", 0.8394, 0.8255, 0.6659], ["Al", 0.8417, 0.5204, 0.6604], ["Al", 0.648, 0.7332, 0.7224], ["O", 0.9753, 0.292, 0.9157], ["N", 0.9672, 0.0664, 0.8054], ["N", 0.0855, 0.8496, 0.8231], ["N", 0.577, 0.8529, 0.7308], ["Al", 0.8057, 0.2697, 0.7632], ["B", 0.0991, 0.2056, 0.7979], ["N", 0.339, 0.9412, 0.9139], ["B", 0.9464, 0.2306, 0.7122], ["Al", 0.1026, 0.982, 0.9371], ["O", 0.9957, 0.4824, 0.9617], ["Al", 0.7122, 0.5817, 0.7745], ["N", 0.4402, 0.3973, 0.8805], ["N", 0.6933, 0.1644, 0.913], ["Al", 0.6464, 0.0267, 0.9422], ["N", 0.3868, 0.1831, 0.7533], ["N", 0.1946, 0.8781, 0.9588], ["Al", 0.302, 0.6977, 0.7875], ["N", 0.4749, 0.9294, 0.8679], ["O", 0.3293, 0.6108, 0.7557], ["B", 0.3599, 0.6088, 0.6748], ["O", 0.922, 0.5558, 0.8545], ["B", 0.546, 0.9137, 0.7049], ["O", 0.9215, 0.316, 0.6935], ["N", 0.2799, 0.0711, 0.8563], ["B", 0.5095, 0.254, 0.9489], ["B", 0.8958, 0.787, 0.7348], ["N", 0.351, 0.6707, 0.9599], ["Al", 0.1885, 0.0133, 0.6627], ["N", 0.8298, 0.6355, 0.7429], ["Al", 0.6456, 0.1677, 0.6654], ["N", 0.7904, 0.4021, 0.8966], ["B", 0.648, 0.5022, 0.9591], ["N", 0.2348, 0.5216, 0.6946], ["Al", 0.8471, 0.3356, 0.9389], ["N", 0.5416, 0.7099, 0.8735], ["Al", 0.323, 0.3335, 0.9434], ["N", 0.4158, 0.3029, 0.8282], ["B", 0.307, 0.2489, 0.7626], ["N", 0.7744, 0.628, 0.8831], ["N", 0.5592, 0.6169, 0.7637], ["B", 0.6596, 0.2727, 0.9067], ["Al", 0.5826, 0.9383, 0.7658], ["N", 0.0481, 0.1796, 0.7], ["N", 0.1128, 0.5843, 0.7981], ["N", 0.3409, 0.6756, 0.6484], ["O", 0.6943, 0.3431, 0.6452], ["O", 0.6321, 0.4209, 0.7951], ["Al", 0.1888, 0.5094, 0.9391], ["N", 0.7595, 0.8305, 0.9078], ["B", 0.4905, 0.7705, 0.9473], ["Al", 0.2411, 0.3544, 0.7107], ["Al", 0.0699, 0.4236, 0.6703], ["N", 0.3123, 0.3783, 0.7491], ["Al", 0.5963, 0.5775, 0.8678], ["N", 0.117, 0.2995, 0.6487], ["N", 0.137, 0.6072, 0.9118], ["N", 0.3382, 0.1756, 0.6449], ["Al", 0.9752, 0.889, 0.7936], ["O", 0.5152, 0.2445, 0.917], ["B", 0.1783, 0.9548, 0.8408], ["B", 0.721, 0.9965, 0.6587], ["Al", 0.129, 0.7685, 0.9215], ["O", 0.7807, 0.6445, 0.9633], ["Al", 0.6078, 0.7213, 0.8027], ["Al", 0.3692, 0.6945, 0.7204], ["B", 0.5423, 0.4233, 0.8154], ["B", 0.6152, 0.7969, 0.8981], ["N", 0.7833, 0.1351, 0.6451], ["N", 0.9901, 0.9045, 0.7531], ["Al", 0.3469, 0.8454, 0.6613], ["N", 0.3915, 0.3417, 0.6912], ["N", 0.496, 0.6267, 0.6926], ["B", 0.1707, 0.628, 0.883], ["B", 0.8304, 0.5265, 0.7253], ["Al", 0.9878, 0.1872, 0.9462], ["B", 0.8474, 0.7622, 0.8987], ["B", 0.4473, 0.9076, 0.8984], ["B", 0.3957, 0.3099, 0.659], ["O", 0.3934, 0.8818, 0.7737], ["Al", 0.4162, 0.7465, 0.8524], ["O", 0.197, 0.1785, 0.784], ["N", 0.8395, 0.6756, 0.6463], ["O", 0.2908, 0.4462, 0.9151], ["N", 0.6821, 0.9295, 0.7989], ["B", 0.832, 0.5323, 0.8775], ["N", 0.5111, 0.4941, 0.9608], ["B", 0.3897, 0.1579, 0.8316], ["N", 0.7511, 0.1871, 0.848], ["N", 0.9916, 0.8208, 0.9136], ["N", 0.8199, 0.1702, 0.9631], ["N", 0.8442, 0.8289, 0.7071], ["B", 0.3605, 0.349, 0.8526], ["B", 0.4755, 0.4942, 0.6791], ["N", 0.2158, 0.6702, 0.8559], ["Al", 0.7952, 0.8303, 0.9465], ["N", 0.6373, 0.8393, 0.9632], ["B", 0.056, 0.1661, 0.6651], ["B", 0.4041, 0.5253, 0.7572], ["N", 0.1636, 0.3351, 0.9621], ["B", 0.8641, 0.2793, 0.8294], ["O", 0.994, 0.5026, 0.6454], ["N", 0.4582, 0.0972, 0.8158], ["B", 0.3475, 0.947, 0.9471], ["O", 0.4326, 0.7086, 0.8143], ["O", 0.9956, 0.3385, 0.8513], ["O", 0.1939, 0.8579, 0.6456], ["O", 0.5678, 0.5579, 0.8274], ["B", 0.3158, 0.4145, 0.8872], ["N", 0.4819, 0.4601, 0.648], ["B", 0.1249, 0.3549, 0.8398], ["Al", 0.3841, 0.1714, 0.7124], ["N", 0.6597, 0.364, 0.9611], ["N", 0.3726, 0.2015, 0.9629], ["Al", 0.8513, 0.2635, 0.8833], ["N", 0.1345, 0.3522, 0.8074], ["N", 0.7607, 0.3793, 0.7382], ["O", 0.7921, 0.7404, 0.7988], ["N", 0.9716, 0.0034, 0.9602], ["O", 0.9041, 0.2074, 0.741], ["B", 0.0521, 0.431, 0.799], ["Al", 0.3364, 0.1103, 0.896], ["Al", 0.0424, 0.0094, 0.7184], ["N", 0.7009, 0.8611, 0.6485], ["N", 0.8934, 0.3287, 0.7997], ["N", 0.4817, 0.0034, 0.9628], ["N", 0.5256, 0.8478, 0.9174], ["Al", 0.447, 0.082, 0.776], ["O", 0.2163, 0.1473, 0.9174], ["N", 0.3954, 0.8535, 0.6994], ["B", 0.662, 0.2877, 0.7189], ["Al", 0.0679, 0.6621, 0.8306], ["Al", 0.5692, 0.0598, 0.84], ["N", 0.2058, 0.0286, 0.7014], ["N", 0.0166, 0.0186, 0.6509], ["O", 0.4896, 0.0114, 0.6441]]}, "structure_after_r2scan": {"lattice_angstrom": [[9.228, 5.328, 0.0], [-9.228, 5.328, 0.0], [0.0, 0.0, 45.029]], "sites_fractional": [["Si", 0.0025, 0.498, 0.6076], ["Si", 0.1703, 0.8326, 0.6076], ["Si", 0.0045, 0.0029, 0.6097], ["Si", 0.1583, 0.3222, 0.6103], ["Si", 0.3391, 0.6623, 0.6103], ["Si", 0.3377, 0.1674, 0.6067], ["Si", 0.5002, 0.4943, 0.6101], ["Si", 0.6751, 0.8349, 0.6104], ["Si", 0.5002, 0.0001, 0.6068], ["Si", 0.6715, 0.3331, 0.6075], ["Si", 0.835, 0.6671, 0.609], ["Si", 0.8271, 0.1586, 0.6083], ["C", 0.171, 0.6654, 0.5956], ["C", 0.3338, 0.9983, 0.5933], ["C", 0.1684, 0.1654, 0.5943], ["C", 0.331, 0.4931, 0.5965], ["C", 0.5041, 0.8327, 0.5957], ["C", 0.5053, 0.3338, 0.5942], ["C", 0.6656, 0.6644, 0.5958], ["C", 0.8382, 0.9994, 0.5942], ["C", 0.6654, 0.1658, 0.5935], ["C", 0.837, 0.5007, 0.5945], ["C", 0.0033, 0.8348, 0.5955], ["C", 0.9971, 0.3296, 0.595], ["Si", 0.1676, 0.6665, 0.553], ["Si", 0.3332, 0.9997, 0.552], ["Si", 0.1662, 0.1664, 0.5527], ["Si", 0.3326, 0.4985, 0.5537], ["Si", 0.5011, 0.833, 0.5533], ["Si", 0.5012, 0.3338, 0.5525], ["Si", 0.6658, 0.6662, 0.5534], ["Si", 0.8346, 0.9999, 0.5528], ["Si", 0.6662, 0.1666, 0.5522], ["Si", 0.8337, 0.5001, 0.5526], ["Si", 0.0006, 0.8343, 0.5531], ["Si", 0.9994, 0.3323, 0.5529], ["C", 0.1667, 0.5, 0.5388], ["C", 0.3333, 0.8333, 0.5388], ["C", 0.1667, 1.0, 0.5388], ["C", 0.3333, 0.3333, 0.5388], ["C", 0.5, 0.6667, 0.5388], ["C", 0.5, 0.1667, 0.5388], ["C", 0.6667, 0.5, 0.5388], ["C", 0.8333, 0.8333, 0.5388], ["C", 0.6667, 1.0, 0.5388], ["C", 0.8333, 0.3333, 0.5388], ["C", 0.0, 0.6667, 0.5388], ["C", 0.0, 0.1667, 0.5388], ["Si", 0.1667, 0.5, 0.4968], ["Si", 0.3333, 0.8333, 0.4968], ["Si", 0.1667, 1.0, 0.4968], ["Si", 0.3333, 0.3333, 0.4968], ["Si", 0.5, 0.6667, 0.4968], ["Si", 0.5, 0.1667, 0.4968], ["Si", 0.6667, 0.5, 0.4968], ["Si", 0.8333, 0.8333, 0.4968], ["Si", 0.6667, 1.0, 0.4968], ["Si", 0.8333, 0.3333, 0.4968], ["Si", 0.0, 0.6667, 0.4968], ["Si", 0.0, 0.1667, 0.4968], ["C", 0.1667, 0.6667, 0.4828], ["C", 0.3333, 0.0, 0.4828], ["C", 0.1667, 0.1667, 0.4828], ["C", 0.3333, 0.5, 0.4828], ["C", 0.5, 0.8333, 0.4828], ["C", 0.5, 0.3333, 0.4828], ["C", 0.6667, 0.6667, 0.4828], ["C", 0.8333, 0.0, 0.4828], ["C", 0.6667, 0.1667, 0.4828], ["C", 0.8333, 0.5, 0.4828], ["C", 0.0, 0.8333, 0.4828], ["C", 0.0, 0.3333, 0.4828], ["Si", 0.1667, 0.6667, 0.4408], ["Si", 0.3333, 0.0, 0.4408], ["Si", 0.1667, 0.1667, 0.4408], ["Si", 0.3333, 0.5, 0.4408], ["Si", 0.5, 0.8333, 0.4408], ["Si", 0.5, 0.3333, 0.4408], ["Si", 0.6667, 0.6667, 0.4408], ["Si", 0.8333, 0.0, 0.4408], ["Si", 0.6667, 0.1667, 0.4408], ["Si", 0.8333, 0.5, 0.4408], ["Si", 0.0, 0.8333, 0.4408], ["Si", 0.0, 0.3333, 0.4408], ["C", 1.0, 0.5, 0.427], ["C", 0.1667, 0.8333, 0.427], ["C", 0.0, 0.0, 0.427], ["C", 0.1667, 0.3333, 0.427], ["C", 0.3333, 0.6667, 0.427], ["C", 0.3333, 0.1667, 0.427], ["C", 0.5, 0.5, 0.427], ["C", 0.6667, 0.8333, 0.427], ["C", 0.5, 1.0, 0.427], ["C", 0.6667, 0.3333, 0.427], ["C", 0.8333, 0.6667, 0.427], ["C", 0.8333, 0.1667, 0.427], ["Si", 1.0, 0.5, 0.3849], ["Si", 0.1667, 0.8333, 0.3849], ["Si", 0.0, 0.0, 0.3849], ["Si", 0.1667, 0.3333, 0.3849], ["Si", 0.3333, 0.6667, 0.3849], ["Si", 0.3333, 0.1667, 0.3849], ["Si", 0.5, 0.5, 0.3849], ["Si", 0.6667, 0.8333, 0.3849], ["Si", 0.5, 1.0, 0.3849], ["Si", 0.6667, 0.3333, 0.3849], ["Si", 0.8333, 0.6667, 0.3849], ["Si", 0.8333, 0.1667, 0.3849], ["C", 0.1667, 0.6667, 0.3709], ["C", 0.3333, 0.0, 0.3709], ["C", 0.1667, 0.1667, 0.3709], ["C", 0.3333, 0.5, 0.3709], ["C", 0.5, 0.8333, 0.3709], ["C", 0.5, 0.3333, 0.3709], ["C", 0.6667, 0.6667, 0.3709], ["C", 0.8333, 0.0, 0.3709], ["C", 0.6667, 0.1667, 0.3709], ["C", 0.8333, 0.5, 0.3709], ["C", 0.0, 0.8333, 0.3709], ["C", 0.0, 0.3333, 0.3709], ["H", 0.1667, 0.6667, 0.3472], ["H", 0.3333, 0.0, 0.3472], ["H", 0.1667, 0.1667, 0.3472], ["H", 0.3333, 0.5, 0.3472], ["H", 0.5, 0.8333, 0.3472], ["H", 0.5, 0.3333, 0.3472], ["H", 0.6667, 0.6667, 0.3472], ["H", 0.8333, 0.0, 0.3472], ["H", 0.6667, 0.1667, 0.3472], ["H", 0.8333, 0.5, 0.3472], ["H", 0.0, 0.8333, 0.3472], ["H", 0.0, 0.3333, 0.3472], ["Si", 0.9986, 0.4966, 0.9985], ["Si", 0.1705, 0.8397, 0.9974], ["Si", 0.9948, 0.0015, 0.9991], ["Si", 0.1654, 0.3334, 0.0001], ["Si", 0.3362, 0.6667, 0.9984], ["Si", 0.3414, 0.1731, 0.0003], ["Si", 0.4981, 0.5005, 0.9996], ["Si", 0.6581, 0.8345, 0.0016], ["Si", 0.4939, 0.9997, 0.0006], ["Si", 0.6646, 0.336, 0.0011], ["Si", 0.8266, 0.6641, 0.0013], ["Si", 0.8288, 0.1669, 0.0005], ["C", 0.166, 0.6677, 0.011], ["C", 0.3305, 0.0016, 0.0144], ["C", 0.1664, 0.1655, 0.0129], ["C", 0.332, 0.4996, 0.0137], ["C", 0.4944, 0.8337, 0.015], ["C", 0.5017, 0.338, 0.0158], ["C", 0.6635, 0.6682, 0.0146], ["C", 0.8299, 0.0001, 0.0143], ["C", 0.6629, 0.1678, 0.0139], ["C", 0.8344, 0.5012, 0.0134], ["C", 0.9979, 0.8329, 0.0113], ["C", 0.9984, 0.3332, 0.0142], ["Si", 0.1668, 0.667, 0.0547], ["Si", 0.3327, 0.0001, 0.0559], ["Si", 0.1667, 0.1662, 0.0554], ["Si", 0.3335, 0.4999, 0.0557], ["Si", 0.4985, 0.833, 0.0562], ["Si", 0.5001, 0.334, 0.0565], ["Si", 0.6654, 0.6665, 0.0562], ["Si", 0.8329, 0.0001, 0.056], ["Si", 0.6656, 0.1669, 0.0559], ["Si", 0.8337, 0.5, 0.0559], ["Si", 0.9999, 0.8333, 0.0552], ["Si", 0.9999, 0.3334, 0.0558], ["C", 0.1667, 0.5, 0.0698], ["C", 0.3333, 0.8333, 0.0698], ["C", 0.1667, 1.0, 0.0698], ["C", 0.3333, 0.3333, 0.0698], ["C", 0.5, 0.6667, 0.0698], ["C", 0.5, 0.1667, 0.0698], ["C", 0.6667, 0.5, 0.0698], ["C", 0.8333, 0.8333, 0.0698], ["C", 0.6667, 1.0, 0.0698], ["C", 0.8333, 0.3333, 0.0698], ["C", 0.0, 0.6667, 0.0698], ["C", 0.0, 0.1667, 0.0698], ["Si", 0.1667, 0.5, 0.1118], ["Si", 0.3333, 0.8333, 0.1118], ["Si", 0.1667, 1.0, 0.1118], ["Si", 0.3333, 0.3333, 0.1118], ["Si", 0.5, 0.6667, 0.1118], ["Si", 0.5, 0.1667, 0.1118], ["Si", 0.6667, 0.5, 0.1118], ["Si", 0.8333, 0.8333, 0.1118], ["Si", 0.6667, 1.0, 0.1118], ["Si", 0.8333, 0.3333, 0.1118], ["Si", 0.0, 0.6667, 0.1118], ["Si", 0.0, 0.1667, 0.1118], ["C", 0.1667, 0.6667, 0.1258], ["C", 0.3333, 0.0, 0.1258], ["C", 0.1667, 0.1667, 0.1258], ["C", 0.3333, 0.5, 0.1258], ["C", 0.5, 0.8333, 0.1258], ["C", 0.5, 0.3333, 0.1258], ["C", 0.6667, 0.6667, 0.1258], ["C", 0.8333, 0.0, 0.1258], ["C", 0.6667, 0.1667, 0.1258], ["C", 0.8333, 0.5, 0.1258], ["C", 0.0, 0.8333, 0.1258], ["C", 0.0, 0.3333, 0.1258], ["Si", 0.1667, 0.6667, 0.1678], ["Si", 0.3333, 0.0, 0.1678], ["Si", 0.1667, 0.1667, 0.1678], ["Si", 0.3333, 0.5, 0.1678], ["Si", 0.5, 0.8333, 0.1678], ["Si", 0.5, 0.3333, 0.1678], ["Si", 0.6667, 0.6667, 0.1678], ["Si", 0.8333, 0.0, 0.1678], ["Si", 0.6667, 0.1667, 0.1678], ["Si", 0.8333, 0.5, 0.1678], ["Si", 0.0, 0.8333, 0.1678], ["Si", 0.0, 0.3333, 0.1678], ["C", 1.0, 0.5, 0.1816], ["C", 0.1667, 0.8333, 0.1816], ["C", 0.0, 0.0, 0.1816], ["C", 0.1667, 0.3333, 0.1816], ["C", 0.3333, 0.6667, 0.1816], ["C", 0.3333, 0.1667, 0.1816], ["C", 0.5, 0.5, 0.1816], ["C", 0.6667, 0.8333, 0.1816], ["C", 0.5, 1.0, 0.1816], ["C", 0.6667, 0.3333, 0.1816], ["C", 0.8333, 0.6667, 0.1816], ["C", 0.8333, 0.1667, 0.1816], ["Si", 1.0, 0.5, 0.2237], ["Si", 0.1667, 0.8333, 0.2237], ["Si", 0.0, 0.0, 0.2237], ["Si", 0.1667, 0.3333, 0.2237], ["Si", 0.3333, 0.6667, 0.2237], ["Si", 0.3333, 0.1667, 0.2237], ["Si", 0.5, 0.5, 0.2237], ["Si", 0.6667, 0.8333, 0.2237], ["Si", 0.5, 1.0, 0.2237], ["Si", 0.6667, 0.3333, 0.2237], ["Si", 0.8333, 0.6667, 0.2237], ["Si", 0.8333, 0.1667, 0.2237], ["C", 0.1667, 0.6667, 0.2377], ["C", 0.3333, 0.0, 0.2377], ["C", 0.1667, 0.1667, 0.2377], ["C", 0.3333, 0.5, 0.2377], ["C", 0.5, 0.8333, 0.2377], ["C", 0.5, 0.3333, 0.2377], ["C", 0.6667, 0.6667, 0.2377], ["C", 0.8333, 0.0, 0.2377], ["C", 0.6667, 0.1667, 0.2377], ["C", 0.8333, 0.5, 0.2377], ["C", 0.0, 0.8333, 0.2377], ["C", 0.0, 0.3333, 0.2377], ["H", 0.1667, 0.6667, 0.2614], ["H", 0.3333, 0.0, 0.2614], ["H", 0.1667, 0.1667, 0.2614], ["H", 0.3333, 0.5, 0.2614], ["H", 0.5, 0.8333, 0.2614], ["H", 0.5, 0.3333, 0.2614], ["H", 0.6667, 0.6667, 0.2614], ["H", 0.8333, 0.0, 0.2614], ["H", 0.6667, 0.1667, 0.2614], ["H", 0.8333, 0.5, 0.2614], ["H", 0.0, 0.8333, 0.2614], ["H", 0.0, 0.3333, 0.2614], ["N", 0.2396, 0.3486, 0.8586], ["O", 0.8773, 0.5308, 0.6969], ["B", 0.8306, 0.9957, 0.8033], ["N", 0.5683, 0.1907, 0.6987], ["O", 0.6283, 0.1003, 0.7639], ["O", 0.665, 0.0028, 0.6865], ["Al", 0.8418, 0.8152, 0.6663], ["Al", 0.8429, 0.5108, 0.6604], ["Al", 0.6526, 0.7188, 0.7229], ["O", 0.9786, 0.2791, 0.9149], ["N", 0.9732, 0.048, 0.806], ["N", 0.0931, 0.8317, 0.8231], ["N", 0.5848, 0.8412, 0.7308], ["Al", 0.8068, 0.2509, 0.7632], ["B", 0.1048, 0.187, 0.7981], ["N", 0.343, 0.9333, 0.9134], ["B", 0.9517, 0.2189, 0.7123], ["Al", 0.1026, 0.9717, 0.9363], ["O", 0.9944, 0.4774, 0.9616], ["Al", 0.721, 0.5661, 0.7749], ["N", 0.4376, 0.3683, 0.8803], ["N", 0.6932, 0.1468, 0.9119], ["Al", 0.6486, 0.0167, 0.9421], ["N", 0.392, 0.1662, 0.7529], ["N", 0.1976, 0.8736, 0.9584], ["Al", 0.3052, 0.6768, 0.7877], ["N", 0.4748, 0.9078, 0.8674], ["O", 0.3368, 0.5943, 0.7555], ["B", 0.3622, 0.6009, 0.6746], ["O", 0.922, 0.539, 0.8543], ["B", 0.5526, 0.9037, 0.7053], ["O", 0.926, 0.3039, 0.6936], ["N", 0.285, 0.0566, 0.8561], ["B", 0.5138, 0.2469, 0.9492], ["B", 0.9043, 0.7716, 0.7354], ["N", 0.3541, 0.6647, 0.9601], ["Al", 0.1901, 0.005, 0.6624], ["N", 0.8418, 0.6209, 0.7437], ["Al", 0.648, 0.158, 0.6653], ["N", 0.7977, 0.3885, 0.8975], ["B", 0.6494, 0.4978, 0.9588], ["N", 0.239, 0.5098, 0.694], ["Al", 0.8563, 0.3321, 0.9376], ["N", 0.5365, 0.6833, 0.875], ["Al", 0.325, 0.3244, 0.9432], ["N", 0.4204, 0.2854, 0.8275], ["B", 0.3132, 0.2322, 0.7628], ["N", 0.7753, 0.6098, 0.884], ["N", 0.5681, 0.6015, 0.7634], ["B", 0.6643, 0.2583, 0.9072], ["Al", 0.5869, 0.9201, 0.7666], ["N", 0.0537, 0.1687, 0.6999], ["N", 0.1142, 0.5631, 0.7977], ["N", 0.3434, 0.6693, 0.6483], ["O", 0.6956, 0.3354, 0.6449], ["O", 0.64, 0.4059, 0.7954], ["Al", 0.2003, 0.5051, 0.9384], ["N", 0.7596, 0.8144, 0.9078], ["B", 0.493, 0.7631, 0.9473], ["Al", 0.2451, 0.3437, 0.7111], ["Al", 0.0715, 0.4143, 0.6704], ["N", 0.3187, 0.3623, 0.7493], ["Al", 0.5956, 0.5544, 0.8688], ["N", 0.1168, 0.2906, 0.6482], ["N", 0.1423, 0.5988, 0.9118], ["N", 0.3384, 0.1676, 0.6444], ["Al", 0.9824, 0.8728, 0.7939], ["O", 0.5213, 0.2338, 0.9176], ["B", 0.1843, 0.9368, 0.8412], ["B", 0.7247, 0.9886, 0.6588], ["Al", 0.1375, 0.7633, 0.9206], ["O", 0.7828, 0.6417, 0.9635], ["Al", 0.6144, 0.703, 0.8032], ["Al", 0.3782, 0.6836, 0.7209], ["B", 0.549, 0.4064, 0.8156], ["B", 0.6133, 0.7775, 0.8985], ["N", 0.7839, 0.1261, 0.6448], ["N", 0.9978, 0.8907, 0.7533], ["Al", 0.3487, 0.8381, 0.662], ["N", 0.3952, 0.331, 0.691], ["N", 0.5007, 0.6164, 0.6926], ["B", 0.1734, 0.6119, 0.8828], ["B", 0.834, 0.51, 0.7255], ["Al", 0.991, 0.1803, 0.9458], ["B", 0.8488, 0.7459, 0.899], ["B", 0.4488, 0.8941, 0.8979], ["B", 0.397, 0.301, 0.6588], ["O", 0.3967, 0.8611, 0.7738], ["Al", 0.4176, 0.724, 0.8527], ["O", 0.2026, 0.1603, 0.784], ["N", 0.8415, 0.6666, 0.6463], ["O", 0.2957, 0.4345, 0.9143], ["N", 0.6872, 0.9113, 0.7994], ["B", 0.8362, 0.5175, 0.8781], ["N", 0.5135, 0.4911, 0.9606], ["B", 0.3936, 0.1403, 0.831], ["N", 0.751, 0.171, 0.8478], ["N", 0.9946, 0.8089, 0.913], ["N", 0.8235, 0.1661, 0.9625], ["N", 0.8497, 0.8143, 0.7075], ["B", 0.361, 0.3269, 0.8518], ["B", 0.4786, 0.4839, 0.6792], ["N", 0.217, 0.6479, 0.8554], ["Al", 0.7968, 0.8238, 0.9465], ["N", 0.6407, 0.8363, 0.9631], ["B", 0.0602, 0.1583, 0.665], ["B", 0.4121, 0.5091, 0.7572], ["N", 0.1664, 0.331, 0.9617], ["B", 0.8663, 0.2606, 0.8293], ["O", 0.9956, 0.4937, 0.6453], ["N", 0.4593, 0.077, 0.8152], ["B", 0.3513, 0.9424, 0.9465], ["O", 0.4371, 0.6879, 0.8143], ["O", 0.9974, 0.32, 0.8509], ["O", 0.1963, 0.8507, 0.6453], ["O", 0.574, 0.5403, 0.8283], ["B", 0.316, 0.3936, 0.8868], ["N", 0.4809, 0.452, 0.6478], ["B", 0.1274, 0.337, 0.8396], ["Al", 0.3874, 0.1597, 0.7122], ["N", 0.661, 0.3604, 0.9612], ["N", 0.3761, 0.1966, 0.9628], ["Al", 0.8523, 0.2459, 0.8828], ["N", 0.1385, 0.3338, 0.8074], ["N", 0.7636, 0.3626, 0.7383], ["O", 0.799, 0.7241, 0.799], ["N", 0.9736, 0.9967, 0.9598], ["O", 0.9085, 0.1929, 0.741], ["B", 0.054, 0.4096, 0.7988], ["Al", 0.3437, 0.1118, 0.8954], ["Al", 0.0461, 0.9954, 0.7186], ["N", 0.7056, 0.8537, 0.6483], ["N", 0.8956, 0.3078, 0.7995], ["N", 0.4852, 0.9989, 0.9624], ["N", 0.5255, 0.8336, 0.9173], ["Al", 0.4482, 0.0609, 0.7755], ["O", 0.2177, 0.1382, 0.9174], ["N", 0.402, 0.8412, 0.6996], ["B", 0.6631, 0.2706, 0.7193], ["Al", 0.0695, 0.6411, 0.8303], ["Al", 0.5694, 0.0395, 0.8396], ["N", 0.2093, 0.0158, 0.701], ["N", 0.0191, 0.011, 0.6505], ["O", 0.4899, 0.0043, 0.6442]]}, "definitions": "The barrier for holes is the channel's valence edge less the insulator's, and that for electrons is the insulator's conduction edge less the channel's. By our own rule, the glass's valence edge passes over one filled level for every 20 anions, which in oxides usually puts it 0.2 to 0.7 eV under the highest, and with nitrogen can put it further. Its conduction edge passes over up to as many empty levels that are spread over fewer than ten atoms.", "run_times": ["r²SCAN and HSE06 on the channel's crystal (8 atoms): 8 s on 16 vCPUs (Intel Xeon).", "melt, quench and vibrations of the glass with PET-MAD, 6 runs (139 atoms): 1,760 to 4,435 s each on 4 vCPUs (AMD EPYC, Intel Xeon).", "r²SCAN relaxation of the glass in the DFT code, 6 runs (139 atoms): 171 to 433 s each on 16 vCPUs (AMD EPYC, Intel Xeon).", "levels of the glass in the DFT code, once with HSE06 and twice with dielectric-dependent PBE0, 6 runs (139 atoms): 123 to 656 s each on 16 vCPUs (AMD EPYC, Intel Xeon).", "melt and quench of the insulator on the channel with PET-MAD, 10 runs (312 atoms): 1,480 to 2,360 s each on 16 vCPUs (AMD EPYC).", "r²SCAN relaxation of the stack in the DFT code, 10 runs (408 atoms): 202 to 533 s each on 16 vCPUs (AMD EPYC, Intel Xeon)."]}